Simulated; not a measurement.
{"formula": "Na3Sr2OsO6", "space_group": "C2/m", "property": "refractive index and optical absorption", "method": {"name": "r²SCAN by independent particles, moved to HSE06's gap, without excitons, local fields, phonons or spin–orbit coupling", "program": "dft", "known_error": "We have no test on magnets, and in our tests on 54 other crystals with direct gaps over 1.2 eV, it missed the refractive index measured below the gap by 3% on average."}, "notes": ["In a magnet one shift for all transitions is crude, and those within an ion's own shell, which colour many such crystals, are missing. If p, d or f levels of Os form a band edge, spin–orbit coupling mixes them, which can brighten a weak or forbidden transition, though not one that parity forbids.", "Spin–orbit coupling, which is left out, may change the gap and this spectrum.", "The onsets share the error of HSE06's gap. In our one test on a magnet of a 4d or 5d metal HSE06's gap was about 2 eV wider than the measured one, and in 44 magnetic insulators of 3d metals it missed by 0.7 eV on average.", "The remaining notes are on the crystal's structure and ground state.", "With spin–orbit coupling a gap in r²SCAN is usually too narrow, so it needn't be nearer the real one than the gap without.", "The magnetic orders were compared without spin–orbit coupling, which is strong on Os, and can change which is lowest.", "r²SCAN can choose the wrong magnetic order, or give one to a crystal that really has none."], "caution": "The crystal's structure or ground state is in some doubt; see the notes after the results.", "structure": {"cell": {"a": 5.924, "b": 10.43, "c": 5.8, "beta": 109.32}, "sites": [["Na", "2a", 0, 0, 0], ["Na", "4g", 0, 0.3566, 0], ["Sr", "4h", 0, 0.1687, 0.5], ["Os", "2d", 0, 0.5, 0.5], ["O", "4i", 0.286, 0, 0.7049], ["O", "8j", 0.2056, 0.3641, 0.7167]], "relaxed_in": "r²SCAN", "starting_structure": "a calculated one from the Alexandria database"}, "values": {"refractive_index_at_long_wavelengths": 1.92, "electronic_permittivity": 3.67, "refractive_index_at_589_nm": 1.98, "refractive_index_at_589_nm_by_polarisation": {"at 5° from c": 1.96, "nearly perpendicular to the bc plane": 1.99, "along b": 2.0}, "birefringence_at_long_wavelengths": 0.043, "birefringence_at_589_nm": 0.039, "abbe_number": 16, "onset_of_direct_absorption_at_1_per_μm_eV": 3.1, "onset_above_band_gap_eV": 0.14, "onset_of_direct_absorption_at_10_per_μm_eV": 3.16, "direct_absorption_at_589_nm_per_μm": 0, "efficiency_of_an_ideal_solar_cell_0.5_μm_thick_by_direct_absorption_percent": 2.0}, "ground_state": {"method": "r²SCAN", "program": "dft", "energy_above_hull_meV_per_atom": 32, "magnetic_order": "antiferromagnetic"}, "notes_on_the_results": {"notes": ["Every transition is moved up by 1.28 eV, which makes the least direct gap 2.99 eV, as in HSE06. The band gap in HSE06 is 2.95 eV, and without phonons nothing is absorbed between the two.", "The transition across r²SCAN's least direct gap is forbidden or nearly so: its Kane energy 2|p|²/m is under 0.01 eV. The first transition at that point whose mean Kane energy is 1 eV or more lies 2.55 eV higher.", "The polarisations' onsets lie close together: their spread, from where one reaches 1 per μm to where all do, is 0.03 eV.", "Up to 10 eV, the mean ε₂, smoothed by 0.1 eV, has peaks of 1.5 at 3.2 eV, 5.1 at 5.0 eV, 3.5 at 7.7 eV and 3.7 at 9.4 eV.", "Sunlight (AM1.5G) offers 2.1 mA/cm² above the band gap of 2.95 eV, of which a film 500 nm thick on a mirror, with no reflection at its front, absorbs 0.8. With only the radiative loss of a perfect absorber with that gap, a film's efficiency would be 2.0%.", "The remaining notes are on the crystal's structure and ground state.", "Without a U, the gap in r²SCAN of a compound with moments on an open d shell can be several times too narrow."]}, "run_times": {"this_property": ["HSE06 single point with band energies (24 atoms, 24 k-points, bands at 4 k-points, spin-polarised): 96 s on 16 vCPUs (Intel Xeon).", "r²SCAN single point with independent-particle optics (24 atoms, 147 k-points, 202 bands, k·p interpolation between the k-points, spin-polarised): 3.8 min on 16 vCPUs (Intel Xeon).", "r²SCAN single point with independent-particle optics (24 atoms, 147 k-points, 1 k-point for the optics, 65 empty bands, spin-polarised): 81 s on 16 vCPUs (Intel Xeon).", "Together these used 1.8 vCPU-hours."]}}